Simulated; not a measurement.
{"formula": "Cs2HfCl4F2", "space_group": "C2/m", "property": "refractive index and optical absorption", "method": {"name": "r²SCAN+rVV10 by independent particles, moved to HSE06's gap, without excitons, local fields, phonons or spin–orbit coupling", "program": "dft", "known_error": "In our tests on 54 crystals with direct gaps over 1.2 eV, it missed the refractive index measured below the gap by 3% on average, while Abbe numbers were about a quarter too high, and absorption near the edge was often only half the measured."}, "notes": ["The onsets rest on HSE06's gap, which is too narrow in such halides, and leave out excitons, which lower a real edge and so take back part of that error. In our tests on five, that gap lay from 1.5 eV under the measured edge of absorption to 0.3 above it.", "The remaining notes are on the crystal's structure and ground state.", "The gap of a halide in r²SCAN+rVV10 is typically 25 to 35% too narrow, by our tests."], "structure": {"cell": {"a": 11.804, "b": 7.21, "c": 5.818, "beta": 100.95}, "sites": [["Cs", "4i", 0.3303, 0, 0.6696], ["Hf", "2a", 0, 0, 0], ["Cl", "8j", 0.0941, 0.2442, 0.8042], ["F", "4i", 0.134, 0, 0.2605]], "relaxed_in": "r²SCAN+rVV10", "starting_structure": "a calculated one from the Alexandria database"}, "values": {"refractive_index_at_long_wavelengths": 1.69, "electronic_permittivity": 2.85, "refractive_index_at_589_nm": 1.71, "refractive_index_at_589_nm_by_polarisation": {"at 49° from c": 1.65, "along b": 1.74, "at 38° from a": 1.74}, "birefringence_at_long_wavelengths": 0.083, "birefringence_at_589_nm": 0.092, "abbe_number": 45, "onset_of_direct_absorption_at_1_per_μm_eV": 5.97, "onset_above_band_gap_eV": 0.19, "onset_of_direct_absorption_at_10_per_μm_eV": 6.04, "direct_absorption_at_589_nm_per_μm": 0, "efficiency_of_an_ideal_solar_cell_0.5_μm_thick_by_direct_absorption_percent": 0.0}, "ground_state": {"method": "r²SCAN+rVV10", "program": "dft", "energy_above_hull_meV_per_atom": 29, "magnetic_order": "none"}, "notes_on_the_results": {"notes": ["Every transition is moved up by 0.95 eV, which makes the least direct gap 5.78 eV, as in HSE06. That is also its band gap.", "The transition across r²SCAN+rVV10's least direct gap, at Γ, is forbidden or nearly so: its Kane energy 2|p|²/m is under 0.01 eV. The first transition at that point whose mean Kane energy is 1 eV or more lies 0.23 eV higher.", "Some polarisation reaches 1 per μm at 5.85 eV, and at 7.05 eV all of them do, a spread of 1.20 eV. The first polarisation lies along b and the last at 48° from a, 90° apart. In between, the strongest absorption falls back to 0.79 per μm, at 5.92 eV.", "Up to 13 eV, the mean ε₂, smoothed by 0.1 eV, has peaks of 2.1 at 6.5 eV, 1.5 at 7.3 eV, 4.8 at 9.5 eV and 4.3 at 10.0 eV."]}, "run_times": {"this_property": ["HSE06 single point with band energies (9 atoms, 30 k-points, bands at 5 k-points): 14 s on 16 vCPUs (Intel Xeon).", "r²SCAN+rVV10 single point with independent-particle optics (9 atoms, 64 k-points, 92 bands, k·p interpolation between the k-points): 48 s on 4 vCPUs (Intel Xeon).", "r²SCAN+rVV10 single point with independent-particle optics (9 atoms, 64 k-points, 1 k-point for the optics, 30 empty bands): 29 s on 4 vCPUs (Intel Xeon).", "Together these used 8.9 vCPU-minutes."]}}